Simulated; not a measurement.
{"formula": "SbI3", "space_group": "R-3", "property": "relaxed structure and ground state", "method": {"name": "r²SCAN-L", "program": "VASP 6.6.1", "in_general": "The crystal is relaxed with density functional theory in VASP, a plane-wave PAW code, using r²SCAN-L, a meta-GGA functional that takes the density's Laplacian in place of the orbitals' kinetic energy, with spin. DFT starts from a learned potential's guess (PET-MAD or PET-OMat) where that lies near the starting structure, and from the starting structure too where the guess goes far. A few collinear magnetic orders are tried wherever a moment survives, and the relaxation keeps the starting symmetry unless such an order lowers it. All this is at 0 K, for perfectly ordered crystals, without zero-point energy, spin–orbit coupling, a Hubbard U or long-range dispersion forces. VASP gives the energies, forces and stresses, and our own optimiser moves the atoms and the cell, with the stress corrected for the finite cutoff. With moments it converges badly in VASP at these settings. In our tests on 16 small magnets a tenth of its runs failed, and only four crystals had a result after four or more hours on 16 CPUs. Four elements that it doesn't take here converged in it to energies that seem too low by over 0.1 eV per atom, and a compound could do the same.", "caveats": ["Spin–orbit coupling, which is left out, may narrow this gap. In our tests on 207 iodides, pooled over methods from PBE and r²SCAN to hybrids and G₀W₀, it took 0.2 eV off the gap in the median, and up to 0.5.", "In our tests this functional took one or more elements, which it isn't run on, to energies that seem too low by over 0.1 eV per atom. A compound could do the same."]}, "structure": {"cell": {"a": 7.606, "c": 21.532}, "sites": [["Sb", "6c", 0, 0, 0.1767], ["I", "18f", 0.0167, 0.3451, 0.917]], "relaxed_in": "r²SCAN-L", "starting_structure": "a measured one from the Crystallography Open Database", "before_relaxation": {"space_group": "R-3", "cell": {"a": 7.48, "c": 20.9}, "sites": [["Sb", "6c", 0, 0, 0.182], ["I", "18f", 0.002, 0.3415, 0.9195]]}}, "values": {"volume_Å3_per_atom": 44.95, "density_g_per_cm3": 4.64, "formation_energy_eV_per_atom": -0.363, "band_gap_eV": 2.3, "least_direct_gap_eV": 2.32, "magnetic_order": "none"}, "measured": ["Measured at an unlisted temperature: a = 7.480 Å and c = 20.900 Å (Zeitschrift für Kristallographie 123, 67, 1966; COD 8104286). The relaxed volume is 6.5% larger. In the measured cell, the relaxed fractional coordinates put every atom within 0.12 Å of its measured place."], "notes_on_the_results": {"notes": ["Relaxed SbI₃: space group R-3, 8 atoms in the primitive cell, 44.95 Å³ per atom, 4.64 g/cm³", "Neighbours: Sb has 6 I (3 at 2.90 and 3 at 3.26 Å). I has 2 Sb at 2.90 and 3.26 Å (91° apart).", "The strongest bonds, judged by their lengths, form layers, and the shortest contact between those is I–I at 4.36 Å.", "DFT ends in this structure both from the starting structure and from a learned potential's guess.", "Formation energy: −0.363 eV per atom, from rhombohedral Sb (space group R-3m) and solid I₂ (space group Cmce).", "Magnetism: no moments survive from a start with parallel spins.", "Band gap (r²SCAN-L): 2.30 eV, indirect, from the zone-boundary point k = (0, 0, 1.5) to a point near k = (0, 0, 0.75). At their nearest, the two edges' k-points lie 0.22 Å⁻¹ apart. The least direct gap is 2.32 eV, at the zone-boundary point k = (0, 0, 1.5). Spin–orbit coupling, which is left out, may narrow this gap. In our tests on 207 iodides, pooled over methods from PBE and r²SCAN to hybrids and G₀W₀, it took 0.2 eV off the gap in the median, and up to 0.5. Here k is in the reciprocal axes of the conventional cell."]}, "run_times": {"this_calculation": ["VASP, r²SCAN-L single point, 2 runs (8 atoms, 16 k-points, spin-polarised, light settings): 2.0 to 2.3 min each on 4 vCPUs (AMD EPYC).", "The learned potential PET-OMat, finite-difference Hessian to precondition DFT's relaxation, 3 runs (8 atoms): 11 to 13 s each on 4 vCPUs (AMD EPYC), summing to 36 s.", "VASP, r²SCAN-L relaxation, 3 runs (8 atoms): from 4.9 min (16 k-points, 4 steps) to 12 min (16 k-points, 11 steps) on 16 vCPUs (AMD EPYC), summing to 25 min.", "VASP, r²SCAN-L single point with band energies (8 atoms, 3×3×3 k-mesh, bands at 69 k-points): 4.4 min on 16 vCPUs (AMD EPYC).", "Together these used 8.1 vCPU-hours."]}}